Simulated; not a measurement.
{"formula": "CuMn5Br12", "space_group": "C2/m", "property": "Bader charges", "method": {"name": "r²SCAN+U+rVV10 (U = 1.7 eV on Mn), with Bader's analysis of the density", "program": "our DFT code", "known_error": "In our tests on over 100 crystals, our DFT code's and VASP's mean charges of an element differed by 0.01 e in the median, and by about 0.3 e at most, in perchlorates, where our DFT code's match a calculation with all the electrons."}, "notes": ["Sites are numbered by element in the order of the structure's list, and are given only where an element's atoms differ by 0.05 e or more.", "A Bader charge is not an oxidation state: in a salt it's usually smaller, and in an alloy it also counts how the atoms share the space.", "Our own script averages the atoms' charges, and gives any maximum of the density on a bond between two like atoms of a non-metal or metalloid to those atoms.", "The remaining notes are on the crystal's structure and ground state.", "r²SCAN binds monovalent Cu in halides too weakly against divalent Cu and the metal, by 0.3 to 0.5 eV for each Cu atom in our tests against measurement. So it makes the real CuCl, CuBr and CuI unstable, and halides with less Cu too stable.", "r²SCAN+U+rVV10 can choose the wrong magnetic order, or give one to a crystal that really has none."], "caution": "The crystal's structure or ground state is in some doubt; see the notes after the results.", "values": {"mean_charges_e": {"Cu": 0.86, "Mn": 1.35, "Br": -0.63}, "charges_of_unlike_sites_e": {"Br1": -0.67, "Br2": -0.55, "Br3": -0.67, "Br4": -0.62}, "mean_basin_volumes_Å3": {"Cu": 11.7, "Mn": 12.1, "Br": 33.5}}, "structure": {"cell": {"a": 6.574, "b": 11.582, "c": 12.618, "beta": 81.1}, "sites": [["Cu", "2a", 0, 0, 0], ["Mn", "2d", 0, 0.5, 0.5], ["Mn", "4g", 0, 0.3278, 0], ["Mn", "4h", 0, 0.1675, 0.5], ["Br", "4i", 0.1298, 0, 0.6219], ["Br", "4i", 0.2718, 0, 0.113], ["Br", "8j", 0.1295, 0.3335, 0.6232], ["Br", "8j", 0.2064, 0.1643, 0.878]], "relaxed_in": "r²SCAN+U+rVV10 (U = 1.7 eV on Mn)", "starting_structure": "a guess, made by putting other elements into another crystal's structure, and relaxing or resizing it with learned potentials"}, "ground_state": {"method": "r²SCAN+U+rVV10", "program": "our DFT code", "energy_above_hull_meV_per_atom": 14, "magnetic_order": "antiferromagnetic"}, "notes_on_the_results": {"notes": ["The remaining notes are on the crystal's structure and ground state.", "The crystal has moments on Cu, which has no U, and in our tests on such compounds the gap in r²SCAN+U+rVV10 was typically a third of HSE06's."]}, "run_times": {"this_property": ["Our DFT code, r²SCAN+U+rVV10 single point with Bader charges (36 atoms, 48 k-points, spin-polarised): 3.6 min on 16 vCPUs (Intel Xeon)."]}}